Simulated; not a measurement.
{"property": "formation energy and charge levels of a defect in a 2D semiconductor or insulator", "host": "monolayer ZrSe₂ (1T)", "formula": "ZrSe2", "defect": "Hf on a site of Zr", "symbol": "Hf_Zr", "series": ["Atoms on a site of Zr, in monolayer ZrSe₂, with what is put in changing", "Monolayers with Hf on the site of a cation, with the host changing"], "method": "Plane-wave PAW DFT in our DFT code, on a free-standing monolayer that repeats only in its plane, with no symmetry and no vibrations. r²SCAN+rVV10 made 54 rough relaxations in a cell of 36 sites at one k-point, from different sites, remade bonds, random moves and net spins, and from the lowest neutral shapes among 120 relaxations in the learned potential PET-MAD and in another. r²SCAN+rVV10 relaxed the lowest few at each charge in the main cell of 108 sites at Γ, and HSE06, which has no dispersion here, relaxed the lowest few of those, and each charge's shape at the next. r²SCAN+rVV10 also tried HSE06's lowest. rev-vdW-DF2 relaxed only r²SCAN+rVV10's lowest, or failing that HSE06's. Each of these three functionals has its own lattice, which is held. Forces were brought under 0.025 eV/Å. The charges from −2 to +2 were tried. The screened hybrid is a single point on HSE06's structure. It is r²SCAN with a share of exact exchange that follows the sheet's calculated screening, from 7% at short range to 100% at long range. Spin–orbit coupling is only in the values that name it, which are single points with any moment along the normal. Each listed charge's lowest state in the main cell was tested by our DFT code's search for lower electronic states. A charged cell is corrected to a lone defect by our own form of the dielectric-slab correction (after Komsa and others, Phys. Rev. X 4, 031044), with r²SCAN+rVV10's static polarisabilities and the far atoms' potentials. The large cell has 192 sites.", "lab_check_and_known_error": "This kind missed its lab check for levels, sites and ionisation energies, and passed it for the type of doping. The levels were measured by tunnelling in Mo and W dichalcogenides on substrates, while these sheets are free, and are themselves uncertain by 0.1 to 0.35 eV. With spin–orbit shifts added, HSE06's one-electron levels missed 21 measured depths by 0.30 eV on average (14% of the gap, against a mark of 10%), mostly by being shallower, and ordered 87% of clearly different pairs rightly. Its charge transition levels missed 12 by 0.29 eV (15%), the screened hybrid's by 0.27 (14%), and both ordered only 55% rightly. HSE06 had the measured type of doping in 24 of 26 cases, and the site, shape or spin in 10 of 14, some of them measured on thicker crystals, and two hosts' ionisation energies missed by 3% on average. Before doubtful measurements were set aside those were 25 of 29, 10 of 15 and, for three hosts, 6%. No formation energy was checked against a measurement. In r²SCAN+rVV10, and mostly in Mo and W dichalcogenides, a cell about twice as large moved formation energies and levels by 0.02 eV on average (under 1% of the mean energy or gap), though a shallow carrier's can move by 0.2. In that functional VASP repeated 49 formation energies to 0.02 eV on average (0.7% of their mean size), and 99 levels to under 0.01 eV (0.3% of the gap). In 59 cases from across this kind, a search with three times the starts found an HSE06 state that was over 0.1 eV lower (4% of a typical gap) at 10 of 195 charges, by up to 0.85 eV, though at none in a Mo or W dichalcogenide.", "definitions": "A defect counts as named while its guests stay near their sites and no other atom leaves its own by most of a bond. Other defects of the same atoms, such as swaps, weren't searched in full. Charge transition levels are thermodynamic, between the lowest shapes and spins found at each charge, and include the weakly screened energy of charging a sheet in vacuum. Of the band gaps, only the screened hybrid's and G₀W₀'s have that energy too, so a level just beyond another method's edge (a negative depth) can be inside a free sheet's gap. The screened hybrid's depths can be a few tenths of an eV too large, as its gap is mostly wider than G₀W₀'s and lacks spin–orbit coupling. A substrate or a dielectric would narrow the gap, and make donors and acceptors shallower. A carrier spreads over the cell if its mean weight on the outer half of the atoms is over 60% of that on all. A charge that is only such a carrier isn't counted, and a method that doesn't hold a charge has no value for its levels. A defect that is positive at mid-gap acts as a donor, and one that is negative as an acceptor, while a neutral one may still be a deep trap. There two charges are given where a level lies within 0.1 eV, and a neutral defect's spread carrier counts as given up. The screening length is 2π times the in-plane polarisability. One-electron levels are Kohn–Sham eigenvalues above that method's valence band, aligned by the far atoms with no charge correction. They're among the ten bands on either side of the last filled one, less those that spread over the cell. Without spin or spin–orbit coupling each holds two electrons. HSE06's solid reservoirs have r²SCAN+rVV10's cells, which are scaled to its own minimum unless they hold layers, chains or molecules. In a limit that is rich in one of the host's elements, the monolayer sets the other's, and no further compound is considered. A method in which the monolayer is unstable against its elements has no such limits. Heights count from the bent sheet, and nearest atoms are in Å from the defect's middle, with z along the normal. Moments are Hirshfeld's. A small v is a vacancy.", "notes": ["In HSE06 the level to the charge +1 lies well inside the valence band, and isn't listed.", "At the charge -1, r²SCAN+rVV10 didn't hold a further electron at the defect.", "At the charge -2, r²SCAN+rVV10 didn't hold a further electron at the defect."], "host_values": {"lattice_constants_Å": {"HSE06": [3.792], "r²SCAN+rVV10": [3.793], "rev-vdW-DF2": [3.777]}, "bonds_in_HSE06_Å": {"Zr–Se": [2.69]}, "band_gap_eV": {"HSE06": 1.21, "screened hybrid": 1.82, "r²SCAN+rVV10": 0.84, "rev-vdW-DF2": 0.46, "r²SCAN+rVV10 with spin–orbit coupling": 0.69, "G₀W₀ from r²SCAN, on HSE06's structure": 1.74}, "valence_band_from_the_vacuum_eV": {"HSE06": -6.18, "screened hybrid": -6.5, "r²SCAN+rVV10": -5.99, "rev-vdW-DF2": -5.76, "r²SCAN+rVV10 with spin–orbit coupling": -5.83}, "static_screening_length_in_r²SCAN+rVV10_Å": 169.1, "carriers_trapped_by_the_perfect_sheet": {"about": "In the same cells and methods, the sheet with no defect was searched for a pair of holes or of electrons that traps itself, from joined atoms and broken bonds, and in HSE06 for a single carrier, from a few distortions. A positive depth means that they are lower trapped than in the band, and a negative one that the state is metastable. No barrier to trapping was calculated, and none of this was checked against a measurement.", "states": [{"carriers": "two holes", "structure_in_HSE06": "Of the host's atoms, these have drawn together: Se–Se from 3.79 to 2.39 Å. Of the host's atoms, these have drawn apart: Se–Zr from 2.69 to 3.69 Å (×2). The sheet bends by 0.3 Å across the cell.", "transition": "(+2/0)", "above_the_valence_band_eV": {"HSE06": -0.48, "screened hybrid": -0.25, "r²SCAN+rVV10": -0.73}}]}, "formation_energy_eV_per_formula_unit": {"HSE06": -4.71, "r²SCAN+rVV10": -4.49, "rev-vdW-DF2": -3.9}}, "formation_energy_when_neutral_eV": {"from hcp Hf and hcp Zr": {"HSE06": 0.06, "r²SCAN+rVV10": 0.09, "rev-vdW-DF2": 0.07, "r²SCAN+rVV10 in the large cell": 0.09}, "on the two limits": "They are lower bounds, since a guest's own compounds with the host's elements may form first, which can raise them by several eV.", "Zr-rich, with Hf from hcp Hf": {"HSE06": 0.06, "r²SCAN+rVV10": 0.09, "rev-vdW-DF2": 0.07}, "Se-rich, with Hf from hcp Hf": {"HSE06": -4.65, "r²SCAN+rVV10": -4.4, "rev-vdW-DF2": -3.82}}, "charge_with_the_Fermi_level_at_mid_gap": {"HSE06": "0", "screened hybrid": "0", "r²SCAN+rVV10": "0", "rev-vdW-DF2": "0"}, "charges_stable_within_the_gap": {"HSE06": [0], "screened hybrid": [0]}, "charge_transition_levels": [{"transition": "(+2/0)", "caution": "Some of these results are doubtful; see the notes after them.", "from_the_vacuum_eV": {"HSE06": -6.65, "screened hybrid": -6.75, "r²SCAN+rVV10": -6.72, "r²SCAN+rVV10 with spin–orbit coupling": -6.71, "r²SCAN+rVV10 in the large cell": -6.77}, "above_the_valence_band_eV": {"HSE06": -0.47, "screened hybrid": -0.25, "r²SCAN+rVV10": -0.73, "r²SCAN+rVV10 with spin–orbit coupling": -0.88, "r²SCAN+rVV10 in the large cell": -0.78}, "below_the_conduction_band_eV": {"HSE06": 1.68, "screened hybrid": 2.07, "r²SCAN+rVV10": 1.57, "r²SCAN+rVV10 with spin–orbit coupling": 1.56, "r²SCAN+rVV10 in the large cell": 1.62}, "notes_on_the_results": {"caution": ["In HSE06 and the screened hybrid the perfect sheet's own level for trapped holes is deeper than this one or within 0.2 eV of it, so in this step the defect holds them little better, if at all. At the charge +2 the carrier is lower when spread over the cell in r²SCAN+rVV10, where a higher state that holds it is counted."]}}], "agreement_of_the_methods": "HSE06, r²SCAN+rVV10 and rev-vdW-DF2 all put the formation energy from the elements within 0.15 eV of zero. HSE06, screened hybrid, r²SCAN+rVV10 and rev-vdW-DF2 agree on its charge at mid-gap. From the vacuum, the 3 functionals' (+2/0) levels span 0.10 eV, or 8% of HSE06's gap.", "states": [{"charge": 2, "method": "HSE06", "net_spin_μB": 0, "structure": "One Hf lies 0.05 Å along the normal and 0.15 Å sideways from a site of Zr, with 6 Se at 2.61, 2.65 (×2), 2.67, 2.69 and 2.84 Å and 6 Zr at 3.69, 3.72, 3.75, 3.83, 3.95 and 4.18 Å. Of the host's atoms, these have drawn together: Se–Se from 3.79 to 2.39 Å. Of the host's atoms, these have drawn apart: Se–Zr from 2.69 to 3.67 Å and Se–Zr from 2.69 to 3.72 Å. The sheet bends by 0.3 Å across the cell.", "Bader_charges_e": ["Hf +2.12"], "one_electron_levels_in_the_gap_eV": {"HSE06": [], "r²SCAN+rVV10 with spin–orbit coupling": []}, "charge_correction_eV": 1.61, "nearest_atoms": ["Hf 0.00 0.00 0.16", "Se -1.72 1.15 -1.50", "Se -1.87 -1.01 1.66", "Se 0.13 2.24 1.57", "Se 2.17 0.53 -1.60", "Se -0.03 -2.14 -1.43", "Se 1.90 -1.02 1.77", "Zr 1.84 -3.20 0.17", "Zr -1.88 -3.21 0.12", "Zr -3.75 0.10 0.01", "Zr -1.80 3.38 0.02", "Zr 3.93 0.14 0.47", "Se 3.37 -1.54 -1.61", "Zr 2.00 3.67 0.31"], "next_states_found": [{"higher_by_eV": {"HSE06": 0.03}, "net_spin_μB": 0, "structure": "One Hf lies 0.26 Å along the normal and 0.06 Å sideways from a site of Zr, with 6 Se at 2.59 (×2), 2.66, 2.69 and 2.72 (×2) Å and 6 Zr at 3.79 (×2), 3.95 (×2) and 4.03 (×2) Å. Of the host's atoms, these have drawn together: Se–Se from 3.79 to 2.39 Å. Of the host's atoms, these have drawn apart: Se–Zr from 2.69 to 3.71 Å (×2). The sheet bends by 0.2 Å across the cell."}]}, {"charge": 0, "method": "HSE06", "net_spin_μB": 0, "structure": "One Hf lies on a site of Zr, with 6 Se at 2.68 Å and 6 Zr at 3.79 Å.", "Bader_charges_e": ["Hf +2.14"], "one_electron_levels_in_the_gap_eV": {"HSE06": [], "r²SCAN+rVV10 with spin–orbit coupling": []}, "nearest_atoms": ["Hf 0.00 0.00 0.01", "Se 1.88 1.09 -1.55", "Se 0.00 -2.17 -1.55", "Se -1.89 1.09 -1.55", "Se 1.88 -1.09 1.57", "Se -1.89 -1.09 1.57", "Se 0.00 2.18 1.57", "Zr -1.90 3.28 0.01", "Zr 1.89 -3.28 0.01", "Zr 3.79 0.00 0.01", "Zr 1.89 3.29 0.01", "Zr -1.90 -3.28 0.01", "Zr -3.79 0.01 0.01"], "next_states_found": [{"higher_by_eV": {"HSE06": 2.78}, "net_spin_μB": 2, "structure": "One Hf lies 0.05 Å along the normal and 0.16 Å sideways from a site of Zr, with 6 Se at 2.60, 2.65 (×2), 2.67, 2.69 and 2.84 Å and 6 Zr at 3.70, 3.73, 3.75, 3.83, 3.98 and 4.19 Å. Of the host's atoms, these have drawn together: Se–Se from 3.79 to 2.39 Å. Of the host's atoms, these have drawn apart: Se–Zr from 2.69 to 3.67 Å and Se–Zr from 2.69 to 3.73 Å. The sheet bends by 0.2 Å across the cell."}]}], "run_times": ["r²SCAN+rVV10 single point in our DFT code (36 atoms): 15 s on 4 vCPUs (AMD EPYC).", "r²SCAN+rVV10 rough relaxations of the search, up to eight in turn, in our DFT code, 15 runs (36 atoms): 46 to 961 s each on 4 vCPUs (AMD EPYC, Intel Xeon).", "relaxations with a learned potential, and not DFT (36 atoms): 4 s on one shared H100.", "relaxations with the learned potential PET-MAD, and not DFT (36 atoms): 65 s on 16 vCPUs (AMD EPYC).", "r²SCAN+rVV10 single point in our DFT code, 4 runs (108 atoms): 42 to 246 s each on 16 vCPUs (AMD EPYC, Intel Xeon).", "r²SCAN+rVV10 relaxation in our DFT code, 7 runs (108 atoms): 135 to 575 s each on 16 vCPUs (AMD EPYC, Intel Xeon).", "HSE06 single point in our DFT code (108 atoms): 16 s on one H200.", "HSE06 relaxation in our DFT code, 4 runs (108 atoms): 13 to 24 s each on one H100.", "HSE06 relaxation in our DFT code (108 atoms): 108 s on 16 vCPUs (AMD EPYC).", "HSE06 search for a lower electronic state in our DFT code, 3 runs (108 atoms): 50 to 63 s each on one H100.", "r²SCAN+rVV10 search for a lower electronic state in our DFT code, 3 runs (108 atoms): 186 to 742 s each on 16 vCPUs (AMD EPYC, Intel Xeon).", "screened hybrid single point in our DFT code (108 atoms): 32 s on one H200.", "screened hybrid single point with a search for a lower electronic state in our DFT code, 2 runs (108 atoms): 55 s each on one H100.", "rev-vdW-DF2 single point in our DFT code (108 atoms): 57 s on 16 vCPUs (AMD EPYC).", "rev-vdW-DF2 relaxation with a search for a lower electronic state in our DFT code, 2 runs (108 atoms): 61 to 141 s each on 16 vCPUs (AMD EPYC).", "r²SCAN+rVV10 spin–orbit single point in our DFT code (108 atoms): 15 s on one H200.", "r²SCAN+rVV10 spin–orbit single point with a search for a lower electronic state in our DFT code, 2 runs (108 atoms): 23 s each on one H100.", "r²SCAN+rVV10 single point in our DFT code (192 atoms): 14 s on one H200.", "r²SCAN+rVV10 relaxation in our DFT code, 2 runs (192 atoms): 16 to 21 s each on one H100."]}